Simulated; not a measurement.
{"formula": "MgHgO2", "space_group": "R-3m", "property": "effective masses", "method": {"name": "r²SCAN without spin–orbit coupling or phonons, as the bare bands' conductivity masses, averaged over each edge's carriers at 300 K", "program": "The DFT code and BoltzTraP2 26.3.1", "known_error": "In our tests against HSE06 with spin–orbit coupling, r²SCAN's mean masses were 8% off for the electrons of 12 semiconductors and 13% off for the holes of nine, which were mostly too light."}, "notes": ["A carrier's mass is the harmonic mean over directions.", "The distance to the next band is the least at one k-point, among the states within 0.1 eV of the edge.", "Spin–orbit coupling on its heavy atoms can change the masses markedly.", "Coordinates of k are in the reciprocal axes of the conventional cell.", "The remaining notes are on the crystal's structure and ground state.", "The gap in r²SCAN is typically 20 to 30% too narrow, by our tests.", "With spin–orbit coupling a gap in r²SCAN is usually too narrow, so it needn't be nearer the real one than the gap without."], "structure": {"cell": {"a": 3.199, "c": 18.041}, "sites": [["Mg", "3a", 0, 0, 0], ["Hg", "3b", 0, 0, 0.5], ["O", "6c", 0, 0, 0.3905]], "relaxed_in": "r²SCAN", "starting_structure": "a calculated one, made by putting other elements into a structure from the Materials Project or the Crystallography Open Database and relaxing it with the learned potential PET-OMat"}, "values": {"electron_mass_mₑ": 0.48, "electron_masses_by_direction_mₑ": {"in the ab plane": 0.37, "along c": 1.1}, "electron_density_of_states_mass_mₑ": 1.9, "effective_density_of_conduction_states_at_300_K_per_cm3": 6.6e+19, "conduction_bottom_at": "near k = (0.47, 0, 1.11)", "distance_to_the_next_conduction_band_eV": 2.75, "hole_mass_mₑ": 2.1, "hole_masses_by_direction_mₑ": {"in the ab plane": 2.8, "along c": 1.4}, "hole_density_of_states_mass_mₑ": 4.5, "effective_density_of_valence_states_at_300_K_per_cm3": 2.4e+20, "valence_top_at": "zone-boundary point k = (0, 0, 1.5)", "distance_to_the_next_valence_band_eV": 0.0}, "ground_state": {"method": "r²SCAN", "program": "dft", "energy_above_hull_meV_per_atom": 0, "magnetic_order": "none"}, "notes_on_the_results": {"notes": ["Two bands meet at the valence top."]}, "run_times": {"this_property": ["r²SCAN single point with band energies, 6 runs (4 atoms, 196 k-points): from 2 s (bands at 132 k-points) to 9 s (bands at 320 k-points) on 4 vCPUs, summing to 33 s.", "BoltzTraP2, band interpolation and Boltzmann transport (4 atoms, 3 bands, 618 irreducible k-points): 13 s on 4 vCPUs (AMD EPYC).", "Together these used 3.1 vCPU-minutes."]}}